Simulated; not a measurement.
{"formula": "Mg2ScMoO6", "space_group": "P1", "property": "magnetic ground state among collinear orders", "method": {"name": "r²SCAN+U (U = 2.7 eV on Mo)", "program": "dft", "known_error": "On oxides and halides with a U in our tests, it told rightly whether a magnet has a net moment or is an antiferromagnet in 158 of 184, missed measured ordered moments by 0.3 μB on average, and gave an order to 10 of 11 that really have none. Its competing phases and elements may have used one too. Put on one zero, their energies agreed within 0.13 meV per atom in nine of ten, but about one magnetic run in fifty ended in another state."}, "notes": ["The moments are spins alone, and a site's is that within a sphere whose radius is about 0.4 of its atom's shortest bond. That holds only a third to three quarters of a 4d or 5d ion's spin.", "A label such as O2 counts that element's sites, in the structure's order.", "The gap in r²SCAN+U may be too narrow, but a U on Mo or W can also open a gap in a crystal that is really a metal.", "A U can give moments to a compound with one d electron that really has none, as it does the metal SrVO₃, and VO₂, whose ions really pair."], "caution": "Some of these results are doubtful; see the notes after them.", "values": {"magnetic_order": "antiferromagnetic", "kind_of_order_is_decided_in_this_method": true, "net_moment_μB_per_formula_unit": 0.0, "site_moments_μB": {"Mo": [0.5, -0.5], "O2": [0.04, -0.04], "O4": [0.04, -0.04], "O6": [0.03, -0.03]}, "list_of_orders": [{"order": "the ground state's order (spins opposed in all of the Mo–Mo pairs at 5.16 Å, all at 5.18 Å, none at 5.22 Å, half at 5.53 Å and all at 5.57 Å)", "energy_meV_per_magnetic_atom": -1.3}, {"order": "spins opposed in none of the Mo–Mo pairs at 5.16 Å, none at 5.18 Å, none at 5.22 Å, all at 5.53 Å and all at 5.57 Å", "energy_meV_per_magnetic_atom": -1.3}, {"order": "spins opposed in none of the Mo–Mo pairs at 5.16 Å, all at 5.18 Å, all at 5.22 Å, half at 5.53 Å and all at 5.57 Å", "energy_meV_per_magnetic_atom": -0.8}, {"order": "spins opposed in all of the Mo–Mo pairs at 5.16 Å, none at 5.18 Å, all at 5.22 Å, none at 5.53 Å and all at 5.57 Å", "energy_meV_per_magnetic_atom": -0.8}, {"order": "parallel spins", "energy_meV_per_magnetic_atom": 0}]}, "structure": {"cell": {"a": 5.16, "b": 5.182, "c": 5.53, "alpha": 62.11, "beta": 62.74, "gamma": 60.69}, "sites": [["Mg", "1a", 0, 0, 0], ["Mg", "1a", 0.4944, 0.5126, 0.5021], ["Sc", "1a", 0.7894, 0.7923, 0.6393], ["Mo", "1a", 0.2901, 0.306, 0.1204], ["O", "1a", 0.0919, 0.3983, 0.8323], ["O", "1a", 0.1786, 0.9259, 0.3203], ["O", "1a", 0.3876, 0.6948, 0.8248], ["O", "1a", 0.5521, 0.2087, 0.3146], ["O", "1a", 0.6764, 0.0984, 0.8289], ["O", "1a", 0.9053, 0.584, 0.3127]], "relaxed_in": "r²SCAN+U (U = 2.7 eV on Mo)", "starting_structure": "a calculated one from the Alexandria database"}, "ground_state": {"method": "r²SCAN+U", "program": "dft", "energy_above_hull_meV_per_atom": 50}, "notes_on_the_results": {"notes": ["By their coarse meshes of k-points, the list's energies can be several meV off.", "Spins are opposed in all of the Mo–Mo pairs at 5.16 Å and in all at 5.18 Å. The spins form alternating (110) layers, 3.8 Å apart.", "This is the lowest state found from nine collinear starts. The list's distances and energies, per Mo, are from rougher runs with fewer k-points, on the structure relaxed from parallel spins. With the full k-points, and relaxed only where that promised a gain, this state lies 1.3 meV per Mo below parallel spins. Relaxing this order promised next to no gain, so its structure is the one to which the parallel start relaxed. The list leaves out further states, from +0.8 up.", "The electrons with a U may settle in several states, and this is the lowest that a search found in this cell."]}}